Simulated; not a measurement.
{"formula": "BaMnCl6", "space_group": "C2/c", "property": "magnetic ground state among collinear orders", "method": {"name": "r²SCAN+U+rVV10 (U = 1.7 eV on Mn)", "program": "dft", "known_error": "On oxides and halides with a U in our tests, it told rightly whether a magnet has a net moment or is an antiferromagnet in 158 of 184, missed measured ordered moments by 0.3 μB on average, and gave an order to 10 of 11 that really have none. Its competing phases and elements may have used any of our builds. Put on one zero, their energies agreed within 0.13 meV per atom in nine of ten, but about one magnetic run in fifty ended in another state."}, "notes": ["The moments are spins alone, and a site's is that within a sphere whose radius is about 0.4 of its atom's shortest bond.", "A label such as Cl1 counts that element's sites, in the structure's order.", "In our tests on five chlorides and bromides, the gap in r²SCAN with a U was up to 1.5 eV too narrow."], "caution": "Some of these results are doubtful; see the notes after them.", "structure": {"cell": {"a": 9.534, "b": 8.652, "c": 10.222, "beta": 91.07}, "sites": [["Ba", "4e", 0, 0.5253, 0.25], ["Mn", "4c", 0.25, 0.25, 0], ["Cl", "8f", 0.0215, 0.1967, 0.9499], ["Cl", "8f", 0.2042, 0.2288, 0.2197], ["Cl", "8f", 0.2, 0.5095, 0.0031]], "relaxed_in": "r²SCAN+U+rVV10 (U = 1.7 eV on Mn)", "starting_structure": "a calculated one from the Alexandria database"}, "values": {"magnetic_order": "ferromagnetic", "kind_of_order_is_decided_in_this_method": false, "net_moment_μB_per_formula_unit": 3.0, "magnetisation_T": 0.17, "site_moments_μB": {"Mn": 3.15, "Cl1": -0.05, "Cl2": -0.06, "Cl3": -0.06}, "list_of_orders": [{"order": "parallel spins", "energy_meV_per_magnetic_atom": 0}, {"order": "spins opposed in none of the Mn–Mn pairs at 6.44 Å, half at 6.70 Å and half at 6.92 Å", "energy_meV_per_magnetic_atom": 0.4}, {"order": "spins opposed in none of the Mn–Mn pairs at 6.44 Å, all at 6.70 Å and all at 6.92 Å", "energy_meV_per_magnetic_atom": 0.7}, {"order": "spins opposed in 1/4 of the Mn–Mn pairs at 6.44 Å, 1/4 at 6.70 Å and half at 6.92 Å", "energy_meV_per_magnetic_atom": 1.1}, {"order": "spins opposed in all of the Mn–Mn pairs at 6.44 Å, all at 6.70 Å and none at 6.92 Å", "energy_meV_per_magnetic_atom": 3.2}]}, "ground_state": {"method": "r²SCAN+U+rVV10", "program": "dft", "energy_above_hull_meV_per_atom": 0}, "notes_on_the_results": {"notes": ["By their coarse meshes of k-points, the list's energies can be several meV off.", "The magnetic order is undecided, since the lowest states are too close to rank with confidence. One of them has opposed spins and no net moment, and the values are for another.", "This is the lowest state found from 11 collinear starts. The list's distances and energies, per Mn, are from rougher runs with fewer k-points, on the structure relaxed from parallel spins. With the full k-points, and relaxed only where that promised a gain, the best other state of short period (spins opposed in none of the pairs at 6.44 Å, all at 6.70 Å and all at 6.92 Å) lies 0.7 meV per Mn higher. An order that turns over less often, as with two layers up and two down, or unevenly, as with one spin in four, lies closer to parallel spins, at +0.4 meV per Mn with the full k-points, but isn't counted as the best other state. The gap depends on the order: in r²SCAN+U+rVV10 and on the same k-points, another state, with opposed spins and no net moment, has a gap that is 0.08 eV wider. In the rougher runs, an opposed order at +0.7 meV per Mn has a gap in r²SCAN+U+rVV10 that is 0.18 eV wider than parallel spins'. The list leaves out further states, from +1.5 up."]}}